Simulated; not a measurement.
{"series": "Capture at the (0/-1) level of defects on a site of Al in θ-Al₂O₃", "what_changes": "the atom that is put in", "about": "These values are gathered from the members' own records, and the series may have further members that aren't given here. A pair of members is compared in the methods that have both. The methods disagree on it if two put it in opposite orders, each by more than any stated margin, and it's otherwise too close to tell if one is within that margin. Signs are counted likewise. A percentage is null where the mean size is within the margin. Agreement between methods doesn't show that they're right.", "quantities": [{"quantity": "the level above the valence band, in eV", "methods_and_checks": ["DFT, in supercells of 120 to 224 sites, with the screened hybrid HSE06, r²SCAN with 1/ε∞ of exact exchange (DD-r²SCAN), the middle-range hybrid HISS and plain r²SCAN. Each has its own band edges and its own curves, along the line between the two charges' minima. A small v is a vacancy. HSE06's levels passed their lab check, missing 55 measured ones, mostly in Si, Ge and GaN, by 0.13 eV on average (10% of the gap), while HISS's and r²SCAN's failed it. HSE06's differences within a host missed by 0.14 eV, nearly their own mean size, its only three in oxides were about 0.4 eV too shallow, and no gate oxide or silicon nitride was checked."], "members": [{"member": "v_Al", "note": "It lies on site 1 of Al's 2 kinds (4 O at a mean 1.77 Å in the crystal). Its own record has further notes.", "HSE06": 1.18, "DD-r²SCAN": 2.25, "HISS": 1.65, "r²SCAN": 0.46}, {"member": "Mg_Al", "note": "It lies on site 2 of Al's 2 kinds (6 O at a mean 1.93 Å in the crystal).", "HSE06": 0.58, "DD-r²SCAN": 1.76, "HISS": 1.16, "r²SCAN": 0.24}, {"member": "Si_Al", "note": "It lies on site 1 of Al's 2 kinds (4 O at a mean 1.77 Å in the crystal). 0 is never the stable charge. Its own record has further notes.", "HSE06": 6.12, "DD-r²SCAN": 7.55, "HISS": 7.0, "r²SCAN": 5.39}, {"member": "Hf_Al", "note": "It lies on site 2 of Al's 2 kinds (6 O at a mean 1.93 Å in the crystal).", "HSE06": 5.82, "DD-r²SCAN": 7.21, "HISS": 6.68, "r²SCAN": 5.04}], "agreement": {"margin": 0.03, "all methods": {"on_each_member's_sign": {"agree": 4, "disagree": 0}, "on_each_pair's_order": {"agree": 6, "disagree": 0}}, "DD-r²SCAN against HSE06": {"on_each_member's_sign": {"agree": 4, "disagree": 0}, "on_each_pair's_order": {"agree": 6, "disagree": 0}, "mean_difference": 1.27, "mean_absolute_difference_as_percent_of_the_mean_size": 37.0, "mean_absolute_difference_in_changes_between_members_as_percent_of_their_mean_size": 6.1}, "HISS against HSE06": {"on_each_member's_sign": {"agree": 4, "disagree": 0}, "on_each_pair's_order": {"agree": 6, "disagree": 0}, "mean_difference": 0.697, "mean_absolute_difference_as_percent_of_the_mean_size": 20.4, "mean_absolute_difference_in_changes_between_members_as_percent_of_their_mean_size": 7.1}, "r²SCAN against HSE06": {"on_each_member's_sign": {"agree": 4, "disagree": 0}, "on_each_pair's_order": {"agree": 6, "disagree": 0}, "mean_difference": -0.643, "mean_absolute_difference_as_percent_of_the_mean_size": 18.8, "mean_absolute_difference_in_changes_between_members_as_percent_of_their_mean_size": 6.3}}}, {"quantity": "the mean of the two charges' relaxation energies, in eV", "methods_and_checks": ["DFT, in supercells of 120 to 224 sites, with the screened hybrid HSE06, r²SCAN with 1/ε∞ of exact exchange (DD-r²SCAN), the middle-range hybrid HISS and plain r²SCAN. Each has its own band edges and its own curves, along the line between the two charges' minima. A small v is a vacancy. These missed their lab check: 20 in HSE06, mostly in GaN, were too large by 0.17 eV on average (53% of their mean), as an offset and not a factor, though changes within a host were good to 28%."], "members": [{"member": "v_Al", "note": "It lies on site 1 of Al's 2 kinds (4 O at a mean 1.77 Å in the crystal). Its own record has further notes. HSE06's and r²SCAN's rest on an extended curve.", "HSE06": 1.37, "DD-r²SCAN": 1.64, "HISS": 1.64, "r²SCAN": 0.94}, {"member": "Mg_Al", "note": "It lies on site 2 of Al's 2 kinds (6 O at a mean 1.93 Å in the crystal). HSE06's, DD-r²SCAN's, HISS's and r²SCAN's rest on an extended curve.", "HSE06": 1.16, "DD-r²SCAN": 1.54, "HISS": 1.53, "r²SCAN": 0.4}, {"member": "Si_Al", "note": "It lies on site 1 of Al's 2 kinds (4 O at a mean 1.77 Å in the crystal). 0 is never the stable charge. Its own record has further notes. HSE06's and r²SCAN's rest on an extended curve.", "HSE06": 1.77, "DD-r²SCAN": 1.93, "HISS": 1.97, "r²SCAN": 1.65}, {"member": "Hf_Al", "note": "It lies on site 2 of Al's 2 kinds (6 O at a mean 1.93 Å in the crystal).", "HSE06": 1.65, "DD-r²SCAN": 1.83, "HISS": 1.89, "r²SCAN": 1.54}], "agreement": {"margin": 0.03, "all methods": {"on_each_member's_sign": {"agree": 4, "disagree": 0}, "on_each_pair's_order": {"agree": 6, "disagree": 0}}, "DD-r²SCAN against HSE06": {"on_each_member's_sign": {"agree": 4, "disagree": 0}, "on_each_pair's_order": {"agree": 6, "disagree": 0}, "mean_difference": 0.247, "mean_absolute_difference_as_percent_of_the_mean_size": 16.6, "mean_absolute_difference_in_changes_between_members_as_percent_of_their_mean_size": 35.5}, "HISS against HSE06": {"on_each_member's_sign": {"agree": 4, "disagree": 0}, "on_each_pair's_order": {"agree": 6, "disagree": 0}, "mean_difference": 0.27, "mean_absolute_difference_as_percent_of_the_mean_size": 18.2, "mean_absolute_difference_in_changes_between_members_as_percent_of_their_mean_size": 25.6}, "r²SCAN against HSE06": {"on_each_member's_sign": {"agree": 4, "disagree": 0}, "on_each_pair's_order": {"agree": 6, "disagree": 0}, "mean_difference": -0.355, "mean_absolute_difference_as_percent_of_the_mean_size": 23.9, "mean_absolute_difference_in_changes_between_members_as_percent_of_their_mean_size": 107.1}}}, {"quantity": "the classical barrier to capturing an electron, in eV, where the level is in the gap and the curves give one under 2.5", "methods_and_checks": ["DFT, in supercells of 120 to 224 sites, with the screened hybrid HSE06, r²SCAN with 1/ε∞ of exact exchange (DD-r²SCAN), the middle-range hybrid HISS and plain r²SCAN. Each has its own band edges and its own curves, along the line between the two charges' minima. A small v is a vacancy. These missed their lab check: half of 16 in HSE06 were 0.12 to 2.3 eV where the measured activation energy is under 0.09, so a high one doesn't show that the real capture is slow."], "members": [{"member": "v_Al", "note": "It lies on site 1 of Al's 2 kinds (4 O at a mean 1.77 Å in the crystal). Its own record has further notes. HSE06's is over 2.5."}, {"member": "Mg_Al", "note": "It lies on site 2 of Al's 2 kinds (6 O at a mean 1.93 Å in the crystal). HSE06's is over 2.5."}, {"member": "Si_Al", "note": "It lies on site 1 of Al's 2 kinds (4 O at a mean 1.77 Å in the crystal). 0 is never the stable charge. Its own record has further notes.", "DD-r²SCAN": 0.09}, {"member": "Hf_Al", "note": "It lies on site 2 of Al's 2 kinds (6 O at a mean 1.93 Å in the crystal).", "DD-r²SCAN": 0.02, "HISS": 0.08}]}, {"quantity": "the classical barrier to capturing a hole, in eV, where the level is in the gap and the curves give one under 2.5", "methods_and_checks": ["DFT, in supercells of 120 to 224 sites, with the screened hybrid HSE06, r²SCAN with 1/ε∞ of exact exchange (DD-r²SCAN), the middle-range hybrid HISS and plain r²SCAN. Each has its own band edges and its own curves, along the line between the two charges' minima. A small v is a vacancy. These missed their lab check: half of 16 in HSE06 were 0.12 to 2.3 eV where the measured activation energy is under 0.09, so a high one doesn't show that the real capture is slow."], "members": [{"member": "v_Al", "note": "It lies on site 1 of Al's 2 kinds (4 O at a mean 1.77 Å in the crystal). Its own record has further notes. HSE06's, DD-r²SCAN's, HISS's and r²SCAN's rest on an extended curve.", "HSE06": 0.0, "HISS": 0.01, "r²SCAN": 0.05}, {"member": "Mg_Al", "note": "It lies on site 2 of Al's 2 kinds (6 O at a mean 1.93 Å in the crystal). HSE06's, DD-r²SCAN's, HISS's and r²SCAN's rest on an extended curve.", "HSE06": 0.04, "DD-r²SCAN": 0.02, "HISS": 0.01, "r²SCAN": 0.02}, {"member": "Si_Al", "note": "It lies on site 1 of Al's 2 kinds (4 O at a mean 1.77 Å in the crystal). 0 is never the stable charge. Its own record has further notes. HSE06's is over 2.5."}, {"member": "Hf_Al", "note": "It lies on site 2 of Al's 2 kinds (6 O at a mean 1.93 Å in the crystal). HSE06's is over 2.5."}]}]}